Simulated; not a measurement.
{"material": "Pm-3m LaZn(100) on Fm-3m Pt(100)", "family": "joints between two conductors", "design": {"substrate": "Pt", "film": "LaZn", "fit": 1}, "method": "One abrupt interface between two stoichiometric slabs in vacuum, at 0 K, with the film strained to the substrate. Indices are on the axes of each space group's standard setting. Each crystal was relaxed beforehand in r²SCAN+rVV10 in VASP. The learned potential PET-MAD ranked its faces and endings, and with D3 chose the arrangement, and but for magnetic metals and some other magnets set the film's thinning and inner displacements and each slab's far face, which DFT holds as they are. r²SCAN+rVV10 in our DFT code (PAW, 480 eV, dipole correction) relaxed up to 6 Å on each side of the interface, and the same atoms of each slab alone, for up to three pairs of endings. The values are those of the pair with the highest work of separation less the cost of its two cuts, which is the potential's less what the bare slabs gain in DFT.", "check_against_measurements": {"summary": "The works were compared with published values for 30 pairs. The 6 pairs of solid elements, whose values rest on estimated surface energies, were 0.27 J/m² off (root mean square), but the 24 of a metal on a carbide, nitride or boride, mostly measured as liquid drops and then raised by 28% (the median by which the solid metals' calculated surface energies exceed their liquids' measured surface tensions), were 1.3 J/m² too high on average, and their differences hardly beat predicting none (1.15 against 1.26 J/m²). The work functions of 41 faces, nearly all of elements, were 0.31 eV off, and 0.11 eV too low on average. Works between other compounds, and the distance, are unchecked. About a fifth of the library was added after this comparison: most of its magnets, ordered alloys and semimetals, every crystal of over 24 atoms, and those with Pr, Nd or a noble gas.", "properties": {"work of separation": {"bar": "missed, with an error in a change of 1.18 J/m², against a bar of 0.45 and 1.44 for predicting no change", "least_change_taken_as_resolved": "1.45 J/m²"}, "contact potential": {"bar": "missed, with an error in a change of 0.41 eV, against a bar of 0.30 and 0.82 for predicting no change", "least_change_taken_as_resolved": "0.45 eV"}}}, "warnings": ["Nothing tests how far the two crystals would react in time, or whether this interface could be grown. Other faces, endings or oxygen contents can give very different values."], "substrate": {"formula": "Pt", "space_group": "Fm-3m", "lattice_lengths_A": [3.935, 3.935, 3.935], "face": "(100)", "cells_in_the_ending": 1, "outer_planes_before_relaxing": "Pt, Pt at 2.0 Å", "bare_work_function_eV": 5.83}, "film": {"formula": "LaZn", "space_group": "Pm-3m", "lattice_lengths_A": [3.736, 3.736, 3.736], "face": "(100)", "cells_in_the_ending": 1, "outer_planes_before_relaxing": "Zn, La at 1.9 Å", "on_the_relaxed_bare_face": "each element's outermost atom lies at a depth of 0.0 Å for Zn and 1.8 Å for La", "note": "The lattice lengths are the unstrained crystal's, and the bare levels the strained film's.", "bare_work_function_eV": 4.11}, "fit": "5 cells of LaZn(100) on 9 of Pt(100), with [02-1] along [011], in 69.7 Å² and 94 atoms; the film is strained by −0.1% and −0.1% in the plane and +0.1% along its normal", "values": {"work_of_separation_J_per_m2": 4.82, "shortest_distance_across_A": 2.44, "contact_potential_eV": -1.72}, "standard_errors": {"work_of_separation_J_per_m2": 0.13, "contact_potential_eV": 0.59, "shortest_distance_across_A": 0.08}, "definitions": {"work_of_separation_J_per_m2": "The energy to part the interface into two relaxed slabs, with the film still strained.", "shortest_distance_across_A": "The shortest distance between an atom of the substrate and one of the film.", "contact_potential_eV": "The film's work function less the substrate's, on the bare faces that join.", "standard_errors": "Rough allowances for tied endings, a field in a slab, charge in r²SCAN's bands or a semimetal's gap on the k-mesh. They aren't statistical, and leave out the method's own error."}, "search": ["the learned potential PET-MAD, with D3's dispersion, relaxed 32 placings of 2 pairs of endings, and has a work of separation of 4.57 J/m² for this one", "LaZn ends, before relaxing and in one cell of its face, in Zn, La at 1.9 Å"], "other_endings": ["in the same DFT with LaZn ending in La, Zn at 1.9 Å, which ranks 0.27 J/m² behind: contact potential −2.90 eV and work of separation 4.57 J/m², with a bare work function of 2.93 eV for LaZn and La–Pt nearest across (its joined cell's furthest atom, of La, moved 0.31 Å)", "another pair of endings ties with the first, in this ranking or in the potential's alone, so its values could have come first"], "bonding": "shortest distance across 2.44 Å (Zn–Pt, the film's atom first); contacts within 1.17 times their covalent radii and 0.7 Å of both atoms' shortest: Zn–Pt 28.7 per nm² at 2.44–2.83 Å, La–Pt 11.5 per nm² at 3.11–3.15 Å", "structure": {"cell_A": [[8.348, 0.0, 0.0], [0.0, 8.348, 0.0], [0.0, 0.0, 38.4]], "symbols": "Pt Pt Pt Pt Pt Pt Pt Pt Pt Pt Pt Pt Pt Pt Pt Pt Pt Pt Pt Pt Pt Pt Pt Pt Pt Pt Pt Pt Pt Pt Pt Pt Pt Pt Pt Pt Pt Pt Pt Pt Pt Pt Pt Pt Pt Pt Pt Pt Pt Pt Pt Pt Pt Pt La Zn La Zn La Zn La Zn La Zn La Zn La Zn La Zn La Zn La Zn La Zn La Zn La Zn La Zn La Zn La Zn La Zn La Zn La Zn La Zn", "substrate_atoms": 54, "positions_from_the_learned_potential_A": [[1.39, 1.39, 7.26], [8.35, 8.35, 9.17], [1.39, 1.39, 11.13], [0.0, 8.34, 13.08], [1.38, 1.39, 15.06], [8.28, 8.23, 17.07], [1.39, 4.18, 7.26], [8.35, 2.78, 9.17], [1.39, 4.17, 11.13], [8.34, 2.78, 13.1], [1.38, 4.17, 15.05], [8.31, 2.68, 17.15], [1.39, 6.96, 7.26], [8.35, 5.57, 9.17], [1.39, 6.96, 11.13], [0.0, 5.56, 13.1], [1.4, 6.94, 15.06], [0.1, 5.51, 17.14], [4.17, 1.39, 7.26], [2.78, 8.35, 9.17], [4.17, 1.39, 11.13], [2.79, 0.0, 13.09], [4.18, 1.41, 15.06], [2.79, 0.0, 17.02], [4.17, 4.18, 7.26], [2.78, 2.78, 9.17], [4.17, 4.17, 11.13], [2.78, 2.78, 13.08], [4.19, 4.17, 15.06], [2.67, 2.86, 17.06], [4.17, 6.96, 7.26], [2.78, 5.57, 9.17], [4.17, 6.96, 11.13], [2.79, 5.57, 13.08], [4.2, 6.96, 15.06], [2.91, 5.49, 17.08], [6.96, 1.39, 7.26], [5.57, 8.35, 9.17], [6.96, 1.39, 11.13], [5.57, 0.0, 13.08], [6.96, 1.4, 15.06], [5.64, 0.12, 17.07], [6.96, 4.18, 7.26], [5.57, 2.78, 9.17], [6.96, 4.17, 11.13], [5.57, 2.79, 13.1], [6.96, 4.17, 15.13], [5.48, 2.83, 17.16], [6.96, 6.96, 7.26], [5.57, 5.57, 9.17], [6.96, 6.96, 11.13], [5.58, 5.56, 13.1], [6.96, 6.94, 15.06], [5.62, 5.66, 17.15], [2.77, 8.33, 31.14], [1.94, 5.83, 29.48], [2.78, 8.34, 27.55], [1.94, 5.83, 25.75], [2.78, 8.34, 23.87], [1.76, 5.74, 22.01], [2.79, 8.33, 20.99], [1.7, 6.79, 18.74], [4.44, 4.99, 31.14], [3.61, 2.49, 29.48], [4.45, 5.0, 27.55], [3.61, 2.49, 25.75], [4.45, 5.0, 23.87], [3.78, 2.58, 22.0], [4.29, 4.5, 19.71], [3.85, 1.57, 18.75], [7.78, 6.66, 31.14], [6.95, 4.16, 29.48], [7.78, 6.67, 27.55], [6.95, 4.16, 25.75], [7.79, 6.67, 23.87], [6.99, 4.17, 21.66], [7.28, 6.85, 19.7], [6.97, 4.17, 18.66], [1.1, 3.32, 31.14], [0.27, 0.82, 29.48], [1.11, 3.33, 27.55], [0.27, 0.82, 25.75], [1.11, 3.33, 23.87], [0.19, 0.99, 22.01], [1.31, 3.84, 19.69], [1.21, 1.07, 18.75], [6.11, 1.65, 31.14], [5.28, 7.5, 29.48], [6.11, 1.66, 27.55], [5.28, 7.5, 25.75], [6.12, 1.66, 23.87], [5.39, 7.36, 22.02], [6.63, 1.49, 19.7], [4.35, 7.27, 18.74]], "relaxed_positions_A": [[1.39, 1.39, 7.26], [8.35, 8.35, 9.17], [1.39, 1.39, 11.13], [0.0, 8.34, 13.06], [1.36, 1.39, 15.02], [8.26, 8.14, 17.06], [1.39, 4.18, 7.26], [8.35, 2.78, 9.17], [1.39, 4.17, 11.13], [8.34, 2.79, 13.07], [1.38, 4.17, 15.01], [8.23, 2.59, 17.16], [1.39, 6.96, 7.26], [8.35, 5.57, 9.17], [1.39, 6.96, 11.13], [-0.01, 5.55, 13.07], [1.39, 6.92, 15.03], [0.19, 5.45, 17.16], [4.17, 1.39, 7.26], [2.78, 8.35, 9.17], [4.17, 1.39, 11.13], [2.78, -0.0, 13.07], [4.18, 1.42, 15.02], [2.78, -0.0, 16.95], [4.17, 4.18, 7.26], [2.78, 2.78, 9.17], [4.17, 4.17, 11.13], [2.78, 2.78, 13.06], [4.19, 4.18, 15.01], [2.58, 2.86, 17.05], [4.17, 6.96, 7.26], [2.78, 5.57, 9.17], [4.17, 6.96, 11.13], [2.79, 5.57, 13.06], [4.21, 6.96, 15.03], [2.99, 5.48, 17.06], [6.96, 1.39, 7.26], [5.57, 8.35, 9.17], [6.96, 1.39, 11.13], [5.56, 0.0, 13.06], [6.95, 1.41, 15.01], [5.65, 0.2, 17.06], [6.96, 4.18, 7.26], [5.57, 2.78, 9.17], [6.96, 4.17, 11.13], [5.57, 2.79, 13.07], [6.96, 4.17, 15.14], [5.38, 2.9, 17.16], [6.96, 6.96, 7.26], [5.57, 5.57, 9.17], [6.96, 6.96, 11.13], [5.58, 5.56, 13.08], [6.96, 6.94, 15.01], [5.69, 5.75, 17.16], [2.78, 8.34, 31.18], [1.95, 5.84, 29.52], [2.78, 8.35, 27.58], [1.95, 5.85, 25.78], [2.78, 8.35, 23.91], [1.89, 5.67, 22.06], [2.79, 8.34, 21.01], [1.75, 6.78, 18.71], [4.45, 5.0, 31.18], [3.62, 2.5, 29.52], [4.45, 5.01, 27.58], [3.62, 2.51, 25.78], [4.45, 5.01, 23.91], [3.66, 2.67, 22.07], [4.32, 4.53, 19.72], [3.81, 1.57, 18.72], [7.79, 6.67, 31.18], [6.96, 4.17, 29.52], [7.79, 6.68, 27.58], [6.95, 4.18, 25.78], [7.79, 6.68, 23.91], [6.97, 4.18, 21.8], [7.31, 6.82, 19.71], [6.96, 4.17, 18.6], [1.11, 3.33, 31.18], [0.28, 0.83, 29.52], [1.11, 3.34, 27.58], [0.28, 0.84, 25.78], [1.11, 3.34, 23.91], [0.11, 0.88, 22.07], [1.26, 3.82, 19.7], [1.21, 1.03, 18.72], [6.12, 1.66, 31.18], [5.29, 7.51, 29.52], [6.12, 1.67, 27.58], [5.28, 7.52, 25.78], [6.12, 1.67, 23.91], [5.46, 7.48, 22.07], [6.61, 1.53, 19.71], [4.35, 7.31, 18.71]], "largest_force_eV_per_A": 0.043}, "run_times": ["structure search with the learned potential PET-MAD and D3 (94 atoms): 168 s on 16 vCPUs (AMD EPYC).", "r²SCAN+rVV10 relaxation of a slab in our DFT code, 3 runs (54 to 94 atoms): 51 to 274 s each on 16 vCPUs (Intel Xeon).", "r²SCAN+rVV10 single point of a slab in our DFT code, 3 runs (54 to 94 atoms): 93 to 576 s each on 16 vCPUs (Intel Xeon).", "r²SCAN+rVV10 relaxation of a slab in our DFT code, 2 runs (40 atoms): 137 to 213 s each on 16 vCPUs (Intel Xeon).", "r²SCAN+rVV10 single point of a slab in our DFT code, 2 runs (40 atoms): 310 to 511 s each on 16 vCPUs (Intel Xeon)."]}